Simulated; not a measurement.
{"formula": "Ba3Zr2S7", "space_group": "P4_2/mnm", "property": "relaxed structure and ground state", "method": {"name": "r²SCAN0", "program": "dft", "in_general": "The crystal is relaxed with density functional theory in a plane-wave PAW code, using r²SCAN0, a hybrid of r²SCAN with a quarter of exact exchange, with spin. DFT starts from a learned potential's guess (PET-MAD or PET-OMat) where that lies near the starting structure, and from the starting structure too where the guess goes far. A few collinear magnetic orders are tried wherever a moment survives, and the relaxation keeps the starting symmetry unless such an order lowers it. All this is at 0 K, for perfectly ordered crystals, without zero-point energy, spin–orbit coupling, a Hubbard U or long-range dispersion forces. Here r²SCAN relaxes each crystal first and searches its magnetic orders. r²SCAN0 then relaxes it again on a coarser k-mesh, and its energy is corrected to the usual mesh by the change that r²SCAN shows between the two. In HSE06, where we tested it, that leaves an error of about 2 meV per atom in an insulator, and up to 20 in a metal. Where both functionals give a crystal no moments and a gap of over 0.15 eV, and r²SCAN shows that the coarser mesh displaces its structure, that is corrected in the same way.", "caveats": ["r²SCAN0 is meant for wide gaps. In our tests, those that it put under 5 eV were 0.8 eV too wide on average."]}, "structure": {"cell": {"a": 7.106, "c": 25.415}, "sites": [["Ba", "4f", 0.2455, 0.2455, 0], ["Ba", "8j", 0.263, 0.263, 0.1813], ["Zr", "8j", 0.2506, 0.2506, 0.4003], ["S", "4e", 0, 0, 0.1111], ["S", "4e", 0, 0, 0.4173], ["S", "4g", 0.2095, 0.7905, 0], ["S", "8h", 0, 0.5, 0.0957], ["S", "8j", 0.2176, 0.2176, 0.3025]], "relaxed_in": "r²SCAN0", "starting_structure": "a measured one from the Crystallography Open Database", "before_relaxation": {"space_group": "P4_2/mnm", "cell": {"a": 7.057, "c": 25.371}, "sites": [["Ba", "4f", 0.2462, 0.2462, 0], ["Ba", "8j", 0.2605, 0.2605, 0.1815], ["Zr", "8j", 0.2503, 0.2503, 0.4002], ["S", "4e", 0, 0, 0.1089], ["S", "4e", 0, 0, 0.4159], ["S", "4g", 0.2141, 0.7859, 0], ["S", "8h", 0, 0.5, 0.0955], ["S", "8j", 0.2218, 0.2218, 0.302]]}}, "values": {"volume_Å3_per_atom": 26.73, "density_g_per_cm3": 4.24, "formation_energy_eV_per_atom": -2.293, "band_gap_eV": 2.48, "least_direct_gap_eV": 2.54, "magnetic_order": "none"}, "measured": ["Measured at 153 K: a = 7.057 Å and c = 25.371 Å (Hung et al., Acta Crystallographica C, 1997; COD 2006288). The relaxed volume is 1.6% larger. In the measured cell, the relaxed fractional coordinates put every atom within 0.06 Å of its measured place."], "notes_on_the_results": {"notes": ["Relaxed Ba₃Zr₂S₇: space group P4_2/mnm, 48 atoms in the primitive cell, 26.73 Å³ per atom, 4.24 g/cm³", "Neighbours: Ba1 has 12 S at 3.24 to 3.88 Å [BaS₁₂ cuboctahedron]. Ba2 has 9 S (7 at 3.11 to 3.46 and 2 at 3.90 Å). Zr has 6 S at 2.51 to 2.57 Å [ZrS₆ octahedron]. S1 and S3 have 2 Zr at 2.52 to 2.57 Å (162 to 167° apart) and 4 Ba (2 at 3.19 to 3.24 and 2 at 3.75 to 3.88 Å). S2 and S4 have 2 Zr at 2.51 to 2.56 Å (161 to 175° apart) and 4 Ba at 3.31 to 3.50 Å. S5 has 1 Zr at 2.51 Å and 5 Ba (1 at 3.11, 2 at 3.26 and 2 at 3.90 Å).", "Formation energy: −2.293 eV per atom, from bcc Ba (space group Im-3m), ω-Zr (space group P6/mmm; r²SCAN0 puts this form 18 meV per atom lower than hcp Zr) and orthorhombic S₈ (space group Fddd).", "Magnetism: no moments.", "r²SCAN had relaxed the crystal to 26.95 Å³ per atom.", "Band gap (r²SCAN0): 2.48 eV, indirect, from M to Γ. The least direct gap is 2.54 eV, at Γ. On this structure r²SCAN's gap is 1.10 eV, and its least direct gap is 1.19 eV. r²SCAN0 is meant for wide gaps. In our tests, those that it put under 5 eV were 0.8 eV too wide on average."]}, "run_times": {"this_calculation": ["The learned potential PET-MAD, first guess at the structure, which DFT may not use (48 atoms): 22 s on 4 vCPUs (AMD EPYC).", "r²SCAN single point, 3 runs (48 atoms): from 13 s (32 k-points) to 28 s (64 k-points) on 16 vCPUs, summing to 69 s.", "r²SCAN single point (48 atoms, 9 k-points): 15 s on 4 vCPUs (AMD EPYC).", "r²SCAN relaxation (48 atoms, 16 k-points, 5 steps): 18 s on 16 vCPUs (AMD EPYC).", "r²SCAN0 relaxation (48 atoms, 9 k-points, 8 steps): 6.0 min on 32 vCPUs (Intel Xeon).", "r²SCAN single point with band energies, 2 runs (48 atoms, 16 k-points): 42 s (bands at 12 k-points) and 49 s (bands at 26 k-points) on 16 vCPUs (AMD EPYC).", "r²SCAN0 single point with band energies (48 atoms, 9 k-points, bands at 2 k-points): 77 s on 32 vCPUs (AMD EPYC).", "Together these used 4.7 vCPU-hours."]}}